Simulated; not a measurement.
{"formula": "Sc(NH3)(NH2)F2", "space_group": "P2_1/c", "property": "spin–orbit splittings at the band edges", "method": {"name": "r²SCAN with spin–orbit coupling", "program": "dft", "known_error": "In our tests on 11 semiconductors with no atom heavier than tellurium, r²SCAN's split-off energies were typically 5% under the measured ones (in Carrier and Wei, arXiv:cond-mat/0403409), while its gaps are usually too narrow, and its spin splittings have had only one test against measurement (Sakano et al., arXiv:1205.3005)."}, "notes": ["The bands, and so the gap, were made self-consistent with spin–orbit coupling, with no atom moved.", "The crystal has an inversion, which with time reversal keeps every level twofold, so no band's spins are split.", "Coordinates of k are in the reciprocal axes of the conventional cell.", "The remaining notes are on the crystal's structure and ground state.", "The gap in r²SCAN+rVV10 is typically 20 to 30% too narrow, by our tests."], "values": {"r²SCAN_gap_without_the_coupling_eV": 5.45, "r²SCAN_gap_with_the_coupling_eV": 5.45, "valence_top_at": "zone-boundary point k = (0.5, 0, 0)", "conduction_bottom_at": "Γ", "valence_spin_splitting_meV": 0, "valence_spin_splitting_coefficient_α_eV_Å": 0, "conduction_spin_splitting_meV": 0, "conduction_spin_splitting_coefficient_α_eV_Å": 0}, "structure": {"cell": {"a": 7.653, "b": 5.346, "c": 11.066, "beta": 128.75}, "sites": [["Sc", "4e", 0.2247, 0.0487, 0.3737], ["N", "4e", 0.0112, 0.1478, 0.8449], ["N", "4e", 0.3385, 0.1881, 0.7701], ["H", "4e", 0.0712, 0.7117, 0.6158], ["H", "4e", 0.1083, 0.0043, 0.9191], ["H", "4e", 0.2245, 0.1467, 0.6554], ["H", "4e", 0.3882, 0.0207, 0.8271], ["H", "4e", 0.4768, 0.2417, 0.2881], ["F", "4e", 0.1804, 0.6519, 1.0006], ["F", "4e", 0.4781, 0.6915, 0.9216]], "relaxed_in": "r²SCAN+rVV10", "starting_structure": "a guess, made by putting other elements into another crystal's structure, and relaxing or resizing it with learned potentials"}, "ground_state": {"method": "r²SCAN+rVV10", "program": "dft", "energy_above_hull_meV_per_atom": 0, "magnetic_order": "none"}, "notes_on_the_results": {"notes": ["Without the coupling, neither edge is a threefold level that lies clear of the other bands, so no split-off energy is given."]}, "run_times": {"this_property": ["r²SCAN single point (40 atoms, 24 k-points): 16 s on 4 vCPUs (Intel Xeon).", "r²SCAN single point (40 atoms, 120 k-points): 8 s on 16 vCPUs (AMD EPYC).", "r²SCAN single point with band energies, 2 runs (40 atoms, 24 k-points): 10 s (bands at 25 k-points) and 11 s (bands at 85 k-points) on 16 vCPUs.", "r²SCAN+SOC single point with band energies (40 atoms, 24 k-points, with a search for the band edges over many further k-points): 18 s on 16 vCPUs (AMD EPYC).", "Together these used 14 vCPU-minutes."]}}